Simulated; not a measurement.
{"step": "MoOF* → MoF* + O*", "covered_by": "O*, 7 in the cell, or 6.2 a nm²", "face": "Mo(110)", "about": "Part of a network of reactions for the thermal atomic layer deposition of Mo on itself. The slab was cut from the crystal at rev-vdW-DF2's lattice (a = 3.149 Å), and is 6.7 Å thick, with its lowest 50% of atoms held. In rev-vdW-DF2's tests of this slab with Cl, CO and an adatom, a finer k-mesh than the energies' moved an energy of adsorption by up to 0.03 eV (1.5%), a wider cell (where the site was the same) by 0.02 eV (0.8%), and more held layers by 0.02 eV (0.9%), where the percentages are of those energies' mean size. ", "method": "Plane-wave PAW DFT in our DFT code. rev-vdW-DF2 made the structures and vibrations, from starts that learned potentials proposed, and r²SCAN+rVV10, optB88-vdW and RPBE are single points on those structures. optB88-vdW is close kin to rev-vdW-DF2, so their agreement shows little. RPBE has no dispersion, so it binds large fragments too weakly, to the slab and to each other. A star marks what is adsorbed. Energies are electronic, with no zero-point energy unless they say so. PET-MAD ran with D3 dispersion. The slab is Mo64, with its lowest 32 atoms held, in a cell of 1.12 nm² by 22.5 Å, with a dipole correction. Its k-mesh is 2×2 shifted for structures and 3×3 for energies, which are extrapolated from a Gaussian smearing of 0.2 eV. Each energy had a search for lower electronic states. rev-vdW-DF2's also tested for a magnet, and the other methods have spin only where it found one. In a bond or a structure the slab's atoms are marked (s) and the layer's (l), and z is from the slab's highest atom under the layer alone. Atoms count as bonded within 1.22 times the sum of their covalent radii plus 0.1 Å, and hollows of different stacking aren't told apart. Wavenumbers are with the slab held still, so by the reduced mass the stretch of a bond to one of its atoms is too low, by up to about half where that atom is much the lighter. The layer is held still too, so the stretch of a heavy atom's bond to one of its light atoms can be several times too low. The layer's copies are spectators, and whatever the equation names is added to them. Every structure has that same count, which stay whole on the slab but are arranged anew, and its energy is taken against the layer alone, as its own search arranged it, which needn't be the lowest way. What is added can squeeze the spectators into the rest of a small cell, which can cost more than on a wide face at this coverage. Only a metal atom that is added, bare or in a complex, may bond to spectators, and not if one of its ligands is their like. Any other bond to one counts as another species, and so as another step. Whether such a layer would form, or last at a process's temperature, isn't tested here. Each reactant and product is at its lowest found, in a cell of its own with the whole layer.", "the_layer_alone_in_rev-vdW-DF2": {"copies_by_their_bonds": {"O to 3 Mo": 7}}, "search": "The learned potential PET-MAD began 18 scans and 40 guesses with the bonds half made, tried tops in 64 further arrangements of the spectators, and refined the lowest. DFT tried 2 of its lowest paths, and a lower one may exist. Moves between sites, of the spectators too, are taken to be faster than the step.", "known_errors": ["Against 15 barriers of small molecules on Ru, Rh, Ir and NiAl, derived from measurements (three are those of functionals that match molecular beams, one of them RPBE), the mean absolute error was 0.41 eV (46% of the mean size) in rev-vdW-DF2, 0.50 (55%) in r²SCAN+rVV10, 0.35 (39%) in optB88-vdW and 0.16 (18%) in RPBE. On average rev-vdW-DF2 put the 7 from the gas 0.56 eV (77%) too low, the 5 splittings on the surface 0.29 eV (31%) too low and the 3 recombinations 0.28 eV (22%) too high. In rev-vdW-DF2, 29 differences between them of over 0.2 eV (0.87 on average) were 58% off, and 86% had the right sign. So rev-vdW-DF2 missed our pass mark (0.2 eV and 25%, with differences under 50% off and 85% right in sign). RPBE met it. Trends between faces are barely tested. No measured case had a halogen, a precursor or a large ligand, or was on Mo or a silicide.", "In all 26 whole reactions that were checked against tabulated enthalpies (of metal halides, carbonyls and RuO₄), all four methods put the way from the gaseous precursor to the film too far uphill, by a mean 1.6 to 1.9 eV a molecule (47% to 57% of the mean size). Their spread doesn't show this error, and how it's shared among the steps is unknown.", "That check is of clean faces. Among spectators only two values were checked, water's binding among O on Ru and CO's barrier to burning among O on Rh (with 0.44 of a layer, against the measured 0.5), and the mean absolute error was 0.18 eV (20% of the mean size) in rev-vdW-DF2, 0.33 (37%) in r²SCAN+rVV10, 0.18 (21%) in optB88-vdW and 0.27 (30%) in RPBE. These are too few for a pass.", "A lower arrangement may exist. A fragment that is no step's reactant has seldom had such a start.", "Of 161 random states and tops on covered faces, a search twice as long from another seed found one lower by over 0.1 eV for 29 (18%), by 1.12 eV at most, and only a higher one for 25. It found one for 1 of the 2 that had none.", "In 14 random cases with no spin in the narrower cells, VASP's r²SCAN+rVV10 gave the saddles' heights over their two ends within 0.008 eV of this program's on average (1.0% of their mean size), and 0.04 eV at worst."], "outcome": "The top is a saddle that was converged on DFT's forces, with a negative curvature along its mode. DFT relaxations from its two sides gave the structures before and after it. Those could stop at 0.05 eV/Å, so either may be a shelf and no true minimum.", "top_above_the_reactants_eV": {"covered": {"rev-vdW-DF2": 0.69, "r²SCAN+rVV10": 0.67, "optB88-vdW": 0.69, "RPBE": 0.74, "range": "0.07 eV, 10% of their mean size (0.02 eV without RPBE)"}, "clean": {"rev-vdW-DF2": 0.67, "r²SCAN+rVV10": 0.67, "optB88-vdW": 0.65, "RPBE": 0.56}}, "rise_of_the_top_from_the_clean_face_eV": {"rev-vdW-DF2": 0.83, "r²SCAN+rVV10": 0.86, "optB88-vdW": 0.91, "RPBE": 1.04, "range": "0.21 eV, 23% of their mean size (0.08 eV without RPBE)", "signs": "agree"}, "rates": {"about": "By transition-state theory, at kT/h over the highest in free energy of the top and the two sides, with no tunnelling, diffusion or count of equivalent paths. Where two fragments meet, a constant is per site, and is to be multiplied by both coverages. The adsorbate's atoms vibrate harmonically on a rigid slab, with imaginary modes and those under 50 cm⁻¹ raised to that, which understates the entropy of what is loosely bound. They leave out the layer's own vibrations and the entropy of its arrangements. The products apart have no energy here, so no rise to them is counted.", "°C": [200, 300, 400], "forward": {"rev-vdW-DF2_zero_point_change_to_the_top_eV": -0.02, "rev-vdW-DF2_prefactor_over_the_top_at_300_°C_per_s": "6.4e+12", "log10_rate_constant_per_s": {"rev-vdW-DF2": [5.7, 6.9, 7.8], "r²SCAN+rVV10": [5.9, 7.1, 8.0], "optB88-vdW": [5.7, 7.0, 7.9], "RPBE": [5.2, 6.5, 7.5], "range": [0.7, 0.6, 0.5], "range_without_RPBE": [0.2, 0.2, 0.2]}}}, "in_rev-vdW-DF2": {"apart": {"MoOF*": "Mo to 4 Mo; O to 2 Mo", "O*": "O to 3 Mo"}, "along_the_path": {"before": {"eV_against_the_top_on_the_structures_mesh": -0.7, "parting_Mo1–O3_Å": 1.92, "bonded": "Mo to 4 Mo; O to 2 Mo"}, "top": {"eV_against_the_top_on_the_structures_mesh": 0.0, "parting_Mo1–O3_Å": 2.27, "bonded": "Mo to 5 Mo; O to 3 Mo"}, "after": {"eV_against_the_top_on_the_structures_mesh": -0.39, "parting_Mo1–O3_Å": 3.19, "bonded": "Mo to 4 Mo; O to 3 Mo"}}, "at_the_top": {"bonds_to_the_slab_Å": {"Mo1–Mo(s)": [2.4, 2.5, 2.72, 3.25, 3.46], "O3–Mo(s)": [2.07, 2.15, 2.16]}, "own_bonds_Å": {"Mo1–F2": 1.9, "Mo1–O3": 2.27}, "bader_charge_e": -0.84, "bader_charges_e": {"Mo1": 0.88, "F2": -0.63, "O3": -1.09}, "work_function_eV": {"the_layer_alone": 5.21, "with_it": 5.77}, "wavenumbers_cm-1": "42i 36 64 168 195 277 338 427 609", "to_the_nearest_spectators_Å": ["O3–O(l) 2.84", "Mo1–O(l) 3.73", "Mo1–O(l) 3.90"], "structure_Å": "Mo1 0.00 0.00 1.76; F2 0.17 0.27 3.63; O3 -1.08 1.93 1.25; Mo(s) -0.66 -2.05 0.10; Mo(s) -1.64 0.35 -0.09; Mo(s) 1.92 -2.03 0.10; Mo(s) 1.24 0.51 -0.23; Mo(s) 0.20 2.98 0.00; Mo(s) -2.51 3.00 0.03; O(l) -3.92 1.99 1.13; O(l) 3.48 -1.24 1.21; O(l) -0.99 -3.72 1.15"}}, "notes": ["MoF* is bonded to a spectator, which the reactant and the top weren't allowed to be. So the two sides aren't alike, and no energy or rate is taken from the products."], "run_times": ["a search for a fragment's layers with the learned potential PET-MAD (89 atoms): 1,288 s on 16 vCPUs (AMD EPYC).", "anneals by molecular dynamics, and relaxations with a learned potential, and not DFT (71 atoms): 128 s on one shared H100.", "relaxations with a learned potential, and not DFT (71 atoms): 1 s on one shared H100.", "rev-vdW-DF2 relaxation of a slab in our DFT code, 5 runs (71 atoms): 40 to 86 s each on 16 vCPUs (AMD EPYC, Intel Xeon).", "rev-vdW-DF2 single point on a slab in our DFT code, with a search for lower electronic states, 3 runs (71 to 74 atoms): 17 to 312 s each on 16 vCPUs (AMD EPYC).", "a search for a fragment's poses with the learned potential PET-MAD (67 atoms): 117 s on 16 vCPUs (AMD EPYC).", "a search for a step's saddles with the learned potential PET-MAD, 2 runs (67 to 74 atoms): 489 to 913 s each on 16 vCPUs (AMD EPYC).", "a search for a fragment's poses among spectators with the learned potential PET-MAD (74 atoms): 155 s on 16 vCPUs (Intel Xeon).", "rev-vdW-DF2 search for a saddle and its ends in our DFT code, with the learned potential PET-MAD choosing the steps (74 atoms): 909 s on 16 vCPUs (AMD EPYC).", "r²SCAN+rVV10 single point on a slab in our DFT code, with a search for lower electronic states, 2 runs (71 to 74 atoms): 104 to 125 s each on 16 vCPUs (AMD EPYC).", "optB88-vdW single point on a slab in our DFT code, with a search for lower electronic states, 2 runs (71 to 74 atoms): 46 to 49 s each on 16 vCPUs (AMD EPYC).", "RPBE single point on a slab in our DFT code, with a search for lower electronic states, 2 runs (71 to 74 atoms): 34 to 35 s each on 16 vCPUs (AMD EPYC).", "rev-vdW-DF2 force constants of an adsorbate by finite differences in our DFT code (74 atoms): 223 s on 16 vCPUs (AMD EPYC)."]}